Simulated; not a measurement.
{"formula": "Tl3BeCl5", "space_group": "I4/mcm", "property": "electric field gradients and quadrupole couplings", "method": {"name": "r²SCAN+rVV10", "program": "dft", "known_error": "In our tests on 74 crystals, 83 quadrupole couplings of various elements lay typically 10% from the measured ones, and within 25% four times in five, though small ones can be far off."}, "notes": ["The gradients are for atoms at rest. Vzz is the tensor's principal value of largest size. A coupling is the size of eQVzz/h, for the isotope's tabulated quadrupole moment Q (Stone, IAEA, INDC(NDS)-0833, 2021). A site's number counts its element's sites in the structure's order.", "Spin–orbit coupling is left out, which can move the gradients at and beside Tl. In our tests it moved some heavy elements' by next to nothing, and Bi's in Bi₂Se₃ by over half.", "We haven't compared a gradient at Tl1 and Tl2 with measurement, so the known error doesn't cover it.", "The remaining notes are on the crystal's structure and ground state.", "Without spin–orbit coupling, the gap in r²SCAN+rVV10 of a halide of Tl or Pb is typically about 10% too narrow.", "With spin–orbit coupling a gap in r²SCAN+rVV10 is usually too narrow, so it needn't be nearer the real one than the gap without."], "values": {"sites": {"Tl1": {"Vzz_1e21_V_per_m2": -4.49, "asymmetry": 0.0}, "Tl2": {"Vzz_1e21_V_per_m2": -9.59, "asymmetry": 0.25}, "Be": {"Vzz_1e21_V_per_m2": -0.014, "asymmetry": 0.0, "isotope": "9Be", "quadrupole_coupling_size_MHz": 0.018, "highest_NQR_line_MHz": 0.009}, "Cl1": {"Vzz_1e21_V_per_m2": -0.5, "asymmetry": 0.0, "Vzz_axis": "along c (towards a neighbouring Tl)", "isotope": "35Cl", "quadrupole_coupling_size_MHz": 0.994, "highest_NQR_line_MHz": 0.497}, "Cl2": {"Vzz_1e21_V_per_m2": 8.04, "asymmetry": 0.14, "Vzz_axis": "towards a neighbouring Be", "isotope": "35Cl", "quadrupole_coupling_size_MHz": 15.9, "highest_NQR_line_MHz": 7.96}}}, "structure": {"cell": {"a": 8.385, "c": 13.364}, "sites": [["Tl", "4a", 0, 0, 0.25], ["Tl", "8h", 0.1619, 0.6619, 0], ["Be", "4b", 0, 0.5, 0.25], ["Cl", "4c", 0, 0, 0], ["Cl", "16l", 0.1387, 0.6387, 0.3386]], "relaxed_in": "r²SCAN+rVV10", "starting_structure": "a calculated one from the Alexandria database"}, "ground_state": {"method": "r²SCAN+rVV10", "program": "dft", "energy_above_hull_meV_per_atom": 0, "magnetic_order": "none"}, "notes_on_the_results": {"notes": ["By Löwdin's projections, Cl1's p orbital along the axis of Vzz holds 1.84 electrons, and the two across it 1.81 each on average; Cl2's p orbital along the axis of Vzz holds 1.68 electrons, and the two across it 1.85 each on average. These counts move charge from anions to cations, so they compare only between sites with like neighbours, and to about 0.03 electron. In our tests an imbalance of under 0.2 electron followed the gradient poorly."]}, "run_times": {"this_property": ["r²SCAN+rVV10 single point with electric field gradients (18 atoms, 5×5×5 k-mesh): 10 s on 16 vCPUs (Intel Xeon).", "r²SCAN+rVV10 single point (18 atoms, 5×5×5 k-mesh): 13 s on 16 vCPUs (Intel Xeon).", "Together these used 6.1 vCPU-minutes."]}}